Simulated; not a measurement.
{"formula": "SrLaAuO3", "space_group": "Cmcm", "property": "Seebeck coefficient against doping and temperature", "of": {"carriers": "holes"}, "method": {"name": "Boltzmann equation at a constant relaxation time, on r²SCAN's bands with spin–orbit coupling", "program": "The DFT code and BoltzTraP2 26.3.1", "known_error": "In our only tests with gaps over 1 eV in r²SCAN, on three oxides and TiCoSb, whose gaps reach 2.2 eV, it fell short of all 14 measured coefficients, typically by a third. Our checks add no k-points between the lines that a note describes, so a value can occasionally be off by several times what they show, above all where many bands cross near an edge, as in a supercell."}, "notes": ["Each mass is that of one parabolic band with as many holes and the same conductivity or Seebeck coefficient.", "The values without an axis are for grains of all orientations side by side.", "While one sign of carrier conducts, the coefficient depends on how the relaxation time changes with energy, and not on its length. The second set of values has scattering in proportion to the density of states, which in doped crystals missed measurements by more, nearly always falling short, and sometimes had the wrong sign.", "Doping only moves the Fermi level in the static crystal's bands, which is crude at 10²¹ per cm³. Phonon drag and polarons are left out, and whether the crystal can be so doped or so heated isn't calculated.", "The remaining notes are on the crystal's structure and ground state.", "In our tests on compounds of Rh, Ir, Pd, Pt or Au with oxygen or a halogen, the gap in r²SCAN was typically 30 to 50% narrower than HSE06's, which may itself be too wide.", "With spin–orbit coupling a gap in r²SCAN is usually too narrow, so it needn't be nearer the real one than the gap without."], "caution": "Some of these results are doubtful; see the notes after them.", "structure": {"cell": {"a": 3.955, "b": 13.346, "c": 8.672}, "sites": [["Sr", "4c", 0, 0.3208, 0.25], ["La", "4a", 0, 0, 0], ["Au", "4c", 0, 0.623, 0.25], ["O", "4c", 0, 0.9254, 0.25], ["O", "8f", 0, 0.3834, 0.52]], "relaxed_in": "r²SCAN", "starting_structure": "a calculated one from the Open Quantum Materials Database"}, "values": {"net_doping_per_cm3": [1e+18, 1e+19, 1e+20, 1e+21], "seebeck_coefficient_microvolt_per_K": {"300 K": [659, 461, 269, 108], "600 K": [752, 554, 357, 168], "900 K": [800, 602, 404, 210]}, "seebeck_coefficient_with_scattering_by_density_of_states_microvolt_per_K": {"300 K": [580, 382, 192, 45], "600 K": [683, 485, 289, 106], "900 K": [743, 545, 347, 157]}, "seebeck_coefficient_by_axis_microvolt_per_K": {"a": {"300 K": [668, 471, 282, 130], "600 K": [798, 599, 403, 221], "900 K": [858, 660, 462, 270]}, "b": {"300 K": [612, 414, 219, 41], "600 K": [694, 496, 298, 107], "900 K": [744, 546, 348, 154]}, "c": {"300 K": [665, 467, 275, 111], "600 K": [752, 554, 357, 165], "900 K": [796, 597, 399, 204]}}, "conductivity_over_relaxation_time_1e18_per_ohm_m_s": {"300 K": [0.011, 0.11, 1.0, 8.3], "600 K": [0.007, 0.07, 0.69, 5.9], "900 K": [0.0049, 0.049, 0.49, 4.4]}, "conductivity_over_relaxation_time_by_axis_1e18_per_ohm_m_s": {"a": {"300 K": [0.0026, 0.026, 0.25, 2.2], "600 K": [0.0021, 0.021, 0.2, 1.9], "900 K": [0.0019, 0.019, 0.18, 1.8]}, "b": {"300 K": [0.004, 0.039, 0.36, 1.8], "600 K": [0.0016, 0.016, 0.16, 1.0], "900 K": [0.00088, 0.0088, 0.085, 0.67]}, "c": {"300 K": [0.026, 0.26, 2.5, 21], "600 K": [0.017, 0.17, 1.7, 15], "900 K": [0.012, 0.12, 1.2, 11]}}, "fermi_level_below_the_valence_band_top_eV": {"300 K": [-0.13, -0.07, -0.01, 0.08], "600 K": [-0.34, -0.22, -0.1, 0.04], "900 K": [-0.57, -0.39, -0.21, -0.02]}, "conductivity_mass_in_electron_masses": {"300 K": [2.6, 2.6, 2.7, 3.4], "600 K": [4.0, 4.0, 4.1, 4.8], "900 K": [5.7, 5.7, 5.8, 6.5]}, "seebeck_mass_in_electron_masses": {"300 K": [3.6, 3.6, 3.7, 3.9], "600 K": [3.7, 3.7, 3.7, 3.6], "900 K": [3.6, 3.6, 3.6, 3.5]}, "highest_power_factor_over_relaxation_time_1e10_W_per_m_K2_s": {"300 K": 11, "600 K": 17, "900 K": 19}, "doping_at_that_power_factor_per_cm3": {"300 K": 5e+20, "600 K": 8e+20, "900 K": 1e+21}, "seebeck_coefficient_at_that_power_factor_microvolt_per_K": {"300 K": 152, "600 K": 183, "900 K": 210}, "gap_of_these_bands_eV": 2.4}, "ground_state": {"method": "r²SCAN", "program": "dft", "energy_above_hull_meV_per_atom": 95, "magnetic_order": "none"}, "notes_on_the_results": {"notes": ["The bands have a gap of 2.40 eV, against a gap of 2.53 eV without spin–orbit coupling. r²SCAN puts empty f bands too low and filled ones too high, so these results would be unreliable if the narrow f bands of La lay near a band edge, which this calculation doesn't tell.", "Within 0.3 eV of their top, the valence bands have maxima at Γ (one valley), at a point near k = (0.4, 1, 0) (2 valleys, 0.18 eV lower) and at the zone-boundary point k = (0.5, 0.5, 0.5) (one valley, 0.23 eV lower). Here k is in the reciprocal axes of the conventional cell. Valleys with a barrier of under 15 meV between them count as one. Where two bands cross, the interpolation can make the crossing look like a valley.", "The sums count the calculated bands' states within 1.2 eV of the band edges, with BoltzTraP2's limit on the Fermi function's argument (fd._FD_XMAX) set to 60. For the second set, our script finds the mean squared velocity at each energy in bins of 0.005 meV, on up to eight randomly shifted k-meshes.", "BoltzTraP2 interpolated the bands from 468 k-points that symmetry leaves distinct, and misses further points near the edges by about 1 meV. The crystal's lattice planes lie up to 8.7 Å apart, so each k-point near a band edge was put on a line of 16 across the zone, at right angles to those planes. As a check, the sums were repeated with lines of half as many, and with a Fourier series that is smoother from one line to the next, each time with other random shifts. That changes the given tables of Seebeck coefficients and conductivities by 2% or less, with a coefficient's size taken as at least 86 μV/K and at most 500.", "The highest power factor is sought among the dopings of 10¹⁷ to 10²¹ per cm³ that give the coefficient the carriers' own sign, and leave the Fermi level within 0.5 eV of the gap. At 900 K it is still rising at one of those limits."]}, "run_times": {"this_property": ["r²SCAN+SOC single point with band energies, 2 runs (12 atoms, 48 k-points): 39 s (bands at 52 k-points) and 51 s (bands at 127 k-points) on 16 vCPUs (Intel Xeon).", "r²SCAN+SOC single point with band energies, 2 runs (12 atoms, 48 k-points): 54 s (bands at 167 k-points) and 1.7 min (bands at 168 k-points) on 16 vCPUs (Intel Xeon).", "BoltzTraP2, band interpolation and Boltzmann transport, 3 runs (12 atoms, 10 bands): from 14 s (238 irreducible k-points) to 20 s (468 irreducible k-points) on 4 vCPUs (AMD EPYC), summing to 49 s.", "BoltzTraP2, band interpolation and search for valleys (12 atoms, 10 bands, 139 irreducible k-points): 4 s on 4 vCPUs (Intel Xeon).", "Together these used 69 vCPU-minutes."]}}